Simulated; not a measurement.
{"formula": "C14H10CuI2O5", "space_group": "P-1", "property": "magnetic ground state among collinear orders", "method": {"name": "r²SCAN+rVV10", "program": "dft", "known_error": "On insulators without a U in our tests, it told rightly whether a magnet has a net moment or is an antiferromagnet in 124 of 135, missed measured ordered moments by 0.4 μB on average, and gave an order to 9 of 22 that really have none. Its competing phases and elements may have used any of our builds. Put on one zero, their energies agreed within 0.13 meV per atom in nine of ten, but about one magnetic run in fifty ended in another state."}, "notes": ["The moments are spins alone, and a site's is that within a sphere whose radius is about 0.4 of its atom's shortest bond.", "A label such as O1 counts that element's sites, in the structure's order.", "The values with spin–orbit coupling rest on a further run, with no atom moved and the spins started along c. All the others leave it out.", "r²SCAN binds monovalent Cu in oxides too weakly against divalent Cu and the metal, by about 0.1 eV for each Cu atom in our test against measurement. So it makes Cu₂O unstable against CuO and Cu, though the real one is stable. r²SCAN binds monovalent Cu in halides too weakly against divalent Cu and the metal, by 0.3 to 0.5 eV for each Cu atom in our tests against measurement. So it makes the real CuCl, CuBr and CuI unstable, and halides with less Cu too stable.", "Without a U, the gap in r²SCAN+rVV10 of a compound with moments on an open d shell can be several times too narrow.", "With spin–orbit coupling a gap in r²SCAN+rVV10 is usually too narrow, so it needn't be nearer the real one than the gap without."], "caution": "Some of these results are doubtful; see the notes after them.", "structure": {"cell": {"a": 7.269, "b": 10.598, "c": 10.816, "alpha": 84.48, "beta": 72.93, "gamma": 78.06}, "sites": [["Cu", "2i", 0.1524, 0.4697, 0.0377], ["H", "2i", 0.0599, 0.4605, 0.5797], ["H", "2i", 0.0911, 0.091, 0.6585], ["H", "2i", 0.207, 0.3822, 0.356], ["H", "2i", 0.2541, 0.7674, 0.5502], ["H", "2i", 0.2979, 0.8463, 0.0219], ["H", "2i", 0.3148, 0.1694, 0.7523], ["H", "2i", 0.4113, 0.0517, 0.9391], ["H", "2i", 0.4268, 0.4806, 0.1559], ["H", "2i", 0.4499, 0.7373, 0.7063], ["H", "2i", 0.4642, 0.626, 0.939], ["C", "2i", 0.0598, 0.9277, 0.7914], ["C", "2i", 0.0678, 0.7285, 0.9457], ["C", "2i", 0.1222, 0.8552, 0.8924], ["C", "2i", 0.1336, 0.0386, 0.7398], ["C", "2i", 0.2069, 0.4407, 0.7726], ["C", "2i", 0.2108, 0.4116, 0.5487], ["C", "2i", 0.2512, 0.9015, 0.9432], ["C", "2i", 0.26, 0.0826, 0.7928], ["C", "2i", 0.2923, 0.3667, 0.4249], ["C", "2i", 0.3163, 0.0153, 0.8963], ["C", "2i", 0.3175, 0.3949, 0.6399], ["C", "2i", 0.4047, 0.7168, 0.5225], ["C", "2i", 0.4851, 0.3005, 0.3897], ["C", "2i", 0.4863, 0.669, 0.3989], ["O", "2i", 0.0247, 0.4814, 0.7925], ["O", "2i", 0.0888, 0.2965, 0.0639], ["O", "2i", 0.188, 0.652, 0.9966], ["O", "2i", 0.2984, 0.4338, 0.8568], ["O", "2i", 0.405, 0.411, 0.1131], ["I", "2i", 0.1416, 0.1183, 0.2948], ["I", "2i", 0.2928, 0.7039, 0.2826]], "relaxed_in": "r²SCAN+rVV10", "starting_structure": "a measured one from the Crystallography Open Database"}, "values": {"magnetic_order": "antiferromagnetic", "kind_of_order_is_decided_in_this_method": true, "net_moment_μB_per_formula_unit": 0.0, "site_moments_μB": {"Cu": [0.67, -0.67], "O1": [0.05, -0.05], "O2": [0.05, -0.05], "O3": [0.05, -0.05], "O4": [0.06, -0.06]}, "with_spin_orbit": {"sizes_of_spin_moments_μB": {"Cu": 0.67}}, "without_it_on_the_same_k_points": {"sizes_of_spin_moments_μB": {"Cu": 0.67}}, "list_of_orders": [{"order": "spins opposed in all of the Cu–Cu pairs at 2.51 Å, all at 5.05 Å, none at 9.65 Å and all at 10.18 Å", "energy_meV_per_magnetic_atom": -16.3}, {"order": "spins opposed in all of the Cu–Cu pairs at 2.51 Å, none at 5.05 Å, none at 9.65 Å and none at 10.18 Å", "energy_meV_per_magnetic_atom": -16.3}, {"order": "spins opposed in all of the Cu–Cu pairs at 2.51 Å, none at 5.05 Å, all at 9.65 Å and all at 10.18 Å", "energy_meV_per_magnetic_atom": -16.3}, {"order": "spins opposed in all of the Cu–Cu pairs at 2.51 Å, all at 5.05 Å, none at 9.65 Å and none at 10.18 Å", "energy_meV_per_magnetic_atom": -16.3}, {"order": "the ground state's order (spins opposed in all of the Cu–Cu pairs at 2.51 Å, all at 5.05 Å, all at 9.65 Å and all at 10.18 Å)", "energy_meV_per_magnetic_atom": -16.3}, {"order": "parallel spins", "energy_meV_per_magnetic_atom": 0}]}, "ground_state": {"method": "r²SCAN+rVV10", "program": "dft", "energy_above_hull_meV_per_atom": 245}, "notes_on_the_results": {"notes": ["By their coarse meshes of k-points, the list's energies can be several meV off.", "Some of its opposed spins lie within one molecule or ion, so they may only be paired there, with no long-range order.", "Spins are opposed in all of the Cu–Cu pairs at 2.52 Å. The spins form alternating (101) layers, 2.5 to 4.1 Å apart.", "This is the lowest state found from 17 collinear starts. The list's distances and energies, per Cu, are from rougher runs with fewer k-points, on the structure relaxed from parallel spins. With the two compared states relaxed and with the full k-points, this state lies 16.6 meV per Cu below parallel spins. The list leaves out further states, from −16.3 up.", "The ground state's band edges weren't searched for again with spin–orbit coupling, so its gap with that may be too wide."]}}